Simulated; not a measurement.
{"formula": "Ti4GaAsN2", "space_group": "P-6m2", "property": "orbital make-up of the electronic states", "method": {"name": "r²SCAN, with Löwdin's projections of the states", "program": "our DFT code", "known_error": "In our tests on 61 crystals, our DFT code and VASP agreed within 0.05 eV on a centre and 1 point on a share nine times in ten, but another choice of orbitals often changes a share by 10 to 60% of itself, and typically moves a centre by 0.1 eV, or by 0.3 for an early metal's d and 0.7 for a metal's p."}, "notes": ["Our DFT code projects the states on free atoms' orbitals, made orthogonal by Löwdin's method, and our own script averages over energy, so counts and shares are approximate.", "A shell's centre is the mean energy of the middle 80% of its filled states, over all its element's atoms, and its marks are the means around their 10% and 90% points. Its count includes its share of the bonds, so a formally empty shell has one too.", "What a shell has below the lowest energy that is counted, as in the 2s bands of N, O and F, is left out, so its count can be short.", "Energies are from the Fermi level, and states are counted down to −12 eV, or −17 for Ga 4s and As 4s. A shell may have gaps between its marks, so its centre is a mean and needn't be a level. Weight in a distant band can pull a mark far out, and the centre too.", "Densities of states are of both spins, and are converged to about 5%, except beside narrow peaks and in dips. Those at the Fermi level are averaged over about 0.1 eV, so beside a steep edge they take in its tail.", "The rest of the states lies in shells that aren't named, such as most elements' outer s, or in no orbital, as between the atoms. Most metals' empty p shells aren't projected on, so their neighbours' counts and shares take in part of that weight."], "structure": {"cell": {"a": 3.1, "c": 12.412}, "sites": [["Ti", "2g", 0, 0, 0.3513], ["Ti", "2h", "1/3", "2/3", 0.1722], ["Ga", "1a", 0, 0, 0], ["As", "1d", "1/3", "2/3", 0.5], ["N", "2i", "2/3", "1/3", 0.2596]], "relaxed_in": "r²SCAN", "starting_structure": "a calculated one from the Open Quantum Materials Database"}, "values": {"filled_shells": {"Ti 3d": {"electrons_per_atom": 2.7, "centre_eV": -2.78, "lower_mark_eV": -6.1, "upper_mark_eV": -0.5}, "Ga 4s": {"electrons_per_atom": 1.2, "centre_eV": -6.33, "lower_mark_eV": -9.0, "upper_mark_eV": -3.4}, "Ga 4p": {"electrons_per_atom": 2.3, "centre_eV": -2.83, "lower_mark_eV": -7.2, "upper_mark_eV": -1.2}, "As 4s": {"electrons_per_atom": 1.6, "centre_eV": -11.87, "lower_mark_eV": -13.5, "upper_mark_eV": -8.5}, "As 4p": {"electrons_per_atom": 3.6, "centre_eV": -3.9, "lower_mark_eV": -6.4, "upper_mark_eV": -1.1}, "N 2p": {"electrons_per_atom": 4.1, "centre_eV": -5.6, "lower_mark_eV": -6.8, "upper_mark_eV": -4.6}}, "states_at_the_fermi_level_per_eV_per_atom": 0.44, "mean_states_per_eV_per_atom_in_ranges_from_the_fermi_level": {"−1.5 to 0 eV": 0.43, "−0.3 to 0 eV": 0.36, "0 to 0.3 eV": 0.5, "0 to 1.5 eV": 0.63}, "shares_at_the_fermi_level_percent": {"Ti 3d": 86, "Ga 4p": 6, "As 4p": 2, "N 2p": 2, "the rest": 3}, "states_at_the_fermi_level_per_eV_per_atom_of_its_element": {"Ti 3d": 0.76, "Ga 4s": 0.017, "Ga 4p": 0.21, "As 4s": 0.008, "As 4p": 0.086, "N 2p": 0.037}}, "ground_state": {"method": "r²SCAN", "program": "our DFT code", "energy_above_hull_meV_per_atom": 69, "magnetic_order": "none"}, "notes_on_the_results": {"notes": ["Within 1.5 eV of the Fermi level the density of states, per eV and atom and averaged over about 0.1 eV, is highest (0.97) at the upper end of that range. Within 1.5 eV of the Fermi level it is lowest (0.28) at −0.30 eV."]}, "run_times": {"this_property": ["Our DFT code, r²SCAN single point with density of states (8 atoms, 507 k-points, 3,456-point k-mesh for the density of states): 52 s on 4 vCPUs (AMD EPYC)."]}}